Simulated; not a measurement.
{"formula": "SrCa2YPd", "space_group": "P4/mmm", "property": "relaxed structure and formation energy", "method": {"name": "r²SCAN", "program": "dft", "known_error": "On alloys and other crystals with few anions or none in our tests, it missed measured formation enthalpies by 0.05 eV per atom and volumes by 1.5% on average. Its competing phases and elements may have used any of our builds. Put on one zero, their energies agreed within 0.13 meV per atom in nine of ten, but about one magnetic run in fifty ended in another state."}, "notes": ["A learned potential took the relaxation's first steps, and DFT finished it. No distortion of lower symmetry was looked for, except any that an order of spins or orbitals brings, so the crystal may be unstable against one.", "The hull is built from a list of measured and predicted phases of these elements, in the same method. Most of those were relaxed by a learned potential and then loosely by DFT, which in a few left the potential's cell as it was.", "In our tests the cohesive energies of 22 transition metals missed by 0.4 eV per atom on average, and a compound carries its elements' errors in proportion.", "The states at the Fermi level are averaged over about 0.1 eV.", "Our list of phases has no other structure of this formula, so none was compared."], "structure": {"cell": {"a": 5.786, "c": 5.482}, "sites": [["Sr", "1a", 0, 0, 0], ["Ca", "2e", 0, 0.5, 0.5], ["Y", "1c", 0.5, 0.5, 0], ["Pd", "1d", 0.5, 0.5, 0.5]], "relaxed_in": "r²SCAN", "before_relaxation": {"source": "a calculated one from the Alexandria database", "space_group": "P4/mmm", "cell": {"a": 5.76, "c": 5.539}, "sites": [["Sr", "1a", 0, 0, 0], ["Ca", "2e", 0, 0.5, 0.5], ["Y", "1c", 0.5, 0.5, 0], ["Pd", "1d", 0.5, 0.5, 0.5]]}}, "values": {"formation_energy_eV_per_atom": -0.274, "energy_above_hull_meV_per_atom": 97, "cohesive_energy_eV_per_atom": 3.11, "band_gap_eV": 0.0, "states_at_fermi_level_per_eV_per_atom": 0.61, "unenhanced_sommerfeld_coefficient_mJ_per_K2_per_mol_of_atoms": 1.43, "density_g_per_cm3": 3.29, "volume_Å3_per_atom": 36.71, "magnetic_order": "none", "dimensions_of_bonding": 3, "is_polar": false, "nearest_neighbours_Å": {"Y–Pd": 2.74, "Ca–Pd": 2.89, "Sr–Ca": 3.99}, "neighbours": {"Sr": "8 Ca at 3.99 Å and 4 Y at 4.09 Å [cuboctahedron]", "Ca": "2 Pd at 2.89 Å (180° apart), 4 Sr at 3.99 Å and 4 Y at 3.99 Å", "Y": "2 Pd at 2.74 Å (180° apart), 8 Ca at 3.99 Å and 4 Sr at 4.09 Å", "Pd": "2 Y at 2.74 Å and 4 Ca at 2.89 Å"}, "lowest_mixture_of_other_formulas": [{"formula": "YPd", "space_group": "Cmcm", "share_of_atoms": 0.4, "formation_energy_eV_per_atom": -0.921, "structure_is_from": "the Materials Project"}, {"formula": "Sr2Ca", "space_group": "P-3m1", "share_of_atoms": 0.3, "formation_energy_eV_per_atom": -0.01, "structure_is_from": "our own calculations"}, {"formula": "Ca", "share_of_atoms": 0.3}], "energy_above_that_mixture_meV_per_atom": 97}, "notes_on_the_results": {"notes": ["The formation energy is relative to fcc Sr (ferromagnetic in r²SCAN, unlike the real metal; the moments lower that metal by about 8 meV per Sr atom), fcc Ca, hcp Y (ferromagnetic in r²SCAN, unlike the real metal; the moments lower that metal by about 40 meV per Y atom) and fcc Pd (ferromagnetic in r²SCAN, unlike the real metal; the moments lower that metal by about 10 meV per Pd atom).", "No lower state came from starting with parallel or opposed spins."]}, "run_times": {"relaxation_and_ground_state": ["The learned potential PET-MAD, first guess at the structure, which DFT may not use (5 atoms): 10 s on 4 vCPUs (Intel Xeon).", "r²SCAN single point, 12 runs: from 7 s (5 atoms, 180 k-points, light settings) to 45 s (10 atoms, 128 k-points, spin-polarised, light settings) on 4 vCPUs, summing to 3.5 min.", "r²SCAN relaxation (5 atoms, 200 k-points, 5 steps): 13 s on 4 vCPUs (AMD EPYC).", "r²SCAN relaxation (5 atoms, 490 k-points, 5 steps): 9 s on 16 vCPUs (AMD EPYC).", "r²SCAN single point with band energies (5 atoms, 250 k-points, bands at 138 k-points): 18 s on 4 vCPUs (AMD EPYC).", "Together these used 19 vCPU-minutes."]}}